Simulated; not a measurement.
{"formula": "Ba6IrPdAg2", "space_group": "R3", "property": "relaxed structure and formation energy", "method": {"name": "r²SCAN", "program": "our DFT code", "known_error": "On alloys and other crystals with few anions or none in our tests, it missed measured formation enthalpies by 0.05 eV per atom and volumes by 1.5% on average. Its competing phases and elements may have used any of our builds. Put on one zero, their energies agreed within 0.13 meV per atom in nine of ten, but about one magnetic run in fifty ended in another state."}, "notes": ["A learned potential took the relaxation's first steps, and DFT finished it. No distortion of lower symmetry was looked for, except any that an order of spins or orbitals brings, so the crystal may be unstable against one.", "The values with spin–orbit coupling rest on a further run, with no atom moved. All the others leave it out. In our tests on six compounds, our DFT code and VASP differed by 0.01 eV per atom on average in the coupling's effect on the formation energy.", "The hull is built from a list of measured and predicted phases of these elements, in the same method. Most of those were relaxed by a learned potential and then loosely by DFT, which in a few left the potential's cell as it was.", "In our tests the cohesive energies of 22 transition metals missed by 0.4 eV per atom on average, and a compound carries its elements' errors in proportion.", "The states at the Fermi level are averaged over about 0.1 eV.", "A label such as Ba1 counts that element's sites, in the structure's order.", "The formation energy is relative to bcc Ba, fcc Ir, fcc Pd (ferromagnetic in r²SCAN, unlike the real metal; the moments lower that metal by about 10 meV per Pd atom) and fcc Ag.", "Our list of phases has no other structure of this formula, so none was compared."], "structure": {"cell": {"a": 8.149, "c": 22.068}, "sites": [["Ba", "9b", 0.0043, 0.3822, 0], ["Ba", "9b", 0.0542, 0.7062, 0.8377], ["Ir", "3a", 0, 0, 0.2566], ["Pd", "3a", 0, 0, 0.7554], ["Ag", "3a", 0, 0, 0.0609], ["Ag", "3a", 0, 0, 0.5639]], "relaxed_in": "r²SCAN", "before_relaxation": {"source": "a calculated one from the Alexandria database", "space_group": "R3", "cell": {"a": 8.24, "c": 22.254}, "sites": [["Ba", "9b", 0.0044, 0.3788, 0], ["Ba", "9b", 0.0502, 0.7034, 0.8374], ["Ir", "3a", 0, 0, 0.2552], ["Pd", "3a", 0, 0, 0.7546], ["Ag", "3a", 0, 0, 0.063], ["Ag", "3a", 0, 0, 0.5663]]}}, "values": {"formation_energy_eV_per_atom": -0.247, "energy_above_hull_meV_per_atom": 74, "cohesive_energy_eV_per_atom": 3.17, "band_gap_eV": 0.0, "states_at_fermi_level_per_eV_per_atom": 0.74, "unenhanced_sommerfeld_coefficient_mJ_per_K2_per_mol_of_atoms": 1.73, "density_g_per_cm3": 5.25, "volume_Å3_per_atom": 42.31, "magnetic_order": "none", "formation_energy_with_spin_orbit_eV_per_atom": -0.232, "band_gap_with_spin_orbit_eV": 0.0, "states_at_fermi_level_with_spin_orbit_per_eV_per_atom": 0.72, "dimensions_of_bonding": 3, "is_polar": true, "nearest_neighbours_Å": {"Ba–Ir": 3.04, "Ba–Pd": 3.21, "Ba–Ag": 3.37}, "neighbours": {"Ba1": "1 Ir at 3.04 Å, 1 Pd at 3.24 Å and 2 Ag at 3.38 and 3.43 Å", "Ba2": "1 Ir at 3.09 Å, 1 Pd at 3.21 Å and 2 Ag at 3.37 and 3.45 Å", "Ir": "6 Ba (3 at 3.04 and 3 at 3.09 Å) [octahedron]", "Pd": "6 Ba (3 at 3.21 and 3 at 3.24 Å) [octahedron]", "Ag1": "6 Ba (3 at 3.38 and 3 at 3.45 Å) [octahedron, angles 76 to 105°]", "Ag2": "6 Ba (3 at 3.37 and 3 at 3.43 Å) [octahedron, angles 79 to 106°]"}, "lowest_mixture_of_other_formulas": [{"formula": "BaAg", "space_group": "Pnma", "share_of_atoms": 0.4, "formation_energy_eV_per_atom": -0.267, "structure_is_from": "the Materials Project"}, {"formula": "Ba2Pd", "space_group": "R3m", "share_of_atoms": 0.3, "formation_energy_eV_per_atom": -0.452, "structure_is_from": "OQMD"}, {"formula": "Ba8Ir7", "space_group": "P-6m2", "share_of_atoms": 0.15, "formation_energy_eV_per_atom": -0.312, "structure_is_from": "our own calculations"}, {"formula": "Ba4Ir", "space_group": "Cmmm", "share_of_atoms": 0.15, "formation_energy_eV_per_atom": -0.211, "structure_is_from": "OQMD"}], "energy_above_that_mixture_meV_per_atom": 74}, "notes_on_the_results": {"notes": ["No lower state came from starting with parallel spins."]}, "run_times": {"relaxation_and_ground_state": ["The learned potential PET-MAD, first guess at the structure, which DFT may not use (10 atoms): 10 s on 4 vCPUs (Intel Xeon).", "Our DFT code, r²SCAN single point, 2 runs (10 atoms): 17 s (98 k-points, light settings) and 47 s (3×3×3 k-mesh, spin-polarised) on 4 vCPUs (AMD EPYC).", "Our DFT code, r²SCAN single point, 2 runs (10 atoms, 98 k-points, spin-polarised, light settings): 9 to 12 s each on 16 vCPUs (AMD EPYC).", "Our DFT code, r²SCAN relaxation, 2 runs (10 atoms): 9 s (6×6×6 k-mesh, 2 steps) and 13 s (100 k-points, 7 steps) on 16 vCPUs (AMD EPYC).", "Our DFT code, r²SCAN single point with band energies (10 atoms, 5×5×5 k-mesh, bands at 90 k-points): 17 s on 16 vCPUs (AMD EPYC).", "Our DFT code, r²SCAN single point with density of states (10 atoms, 4×4×4 k-mesh, 8×8×8 k-mesh for the density of states): 21 s on 16 vCPUs (Intel Xeon).", "Our DFT code, r²SCAN+SOC single point with density of states (10 atoms, 4×4×4 k-mesh, 8×8×8 k-mesh for the density of states): 50 s on 16 vCPUs (AMD EPYC).", "Together these used 40 vCPU-minutes."]}}